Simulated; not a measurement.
{"formula": "Pd3Sn", "space_group": "Pm-3m", "property": "relaxed structure and ground state", "method": {"name": "PBE0", "program": "dft", "in_general": "The crystal is relaxed with density functional theory in a plane-wave PAW code, using PBE0, a hybrid functional with a quarter of exact exchange, with spin. DFT starts from a learned potential's guess (PET-MAD or PET-OMat) where that lies near the starting structure, and from the starting structure too where the guess goes far. A few collinear magnetic orders are tried wherever a moment survives, and the relaxation keeps the starting symmetry unless such an order lowers it. All this is at 0 K, for perfectly ordered crystals, without zero-point energy, spin–orbit coupling, a Hubbard U or long-range dispersion forces. Here r²SCAN relaxes each crystal first and searches its magnetic orders. PBE0 then relaxes it again on a coarser k-mesh, and its energy is corrected to the usual mesh by the change that r²SCAN shows between the two. In HSE06, where we tested it, that leaves an error of about 2 meV per atom in an insulator, and up to 20 in a metal. Where both functionals give a crystal no moments and a gap of over 0.15 eV, and r²SCAN shows that the coarser mesh displaces its structure, that is corrected in the same way."}, "notes": ["PBE0 began from r²SCAN's result, and ran on a coarser k-mesh. Its energy is corrected to the usual mesh by the change that r²SCAN shows between the two, which in a metal leaves it uncertain by 5 to 20 meV per atom."], "values": {"volume_Å3_per_atom": 15.96, "density_g_per_cm3": 11.39, "formation_energy_eV_per_atom": -0.67, "band_gap_eV": 0.0, "magnetic_order": "none"}, "structure": {"cell": {"a": 3.997}, "sites": [["Pd", "3c", 0, 0.5, 0.5], ["Sn", "1a", 0, 0, 0]], "relaxed_in": "PBE0", "starting_structure": "a measured one from the Crystallography Open Database", "before_relaxation": {"space_group": "Pm-3m", "cell": {"a": 3.967}, "sites": [["Pd", "3c", 0, 0.5, 0.5], ["Sn", "1a", 0, 0, 0]]}}, "measured": ["Measured at an unlisted temperature: a = 3.967 Å (Shelton et al., The Canadian Mineralogist 19, 599, 1981; COD 9004160). The relaxed volume is 2.3% larger."], "notes_on_the_results": {"notes": ["Relaxed Pd₃Sn: space group Pm-3m, 4 atoms in the primitive cell, 15.96 Å³ per atom, 11.39 g/cm³", "Neighbours: Pd has 8 Pd at 2.83 Å and 4 Sn at 2.83 Å [cuboctahedron]. Sn has 12 Pd at 2.83 Å [cuboctahedron]. The shortest Sn–Sn distance is 4.00 Å.", "Formation energy: −0.670 eV per atom, from fcc Pd (space group Fm-3m, ferromagnetic in the lowest state that our search found in PBE0, unlike the real metal) and grey Sn (space group Fd-3m).", "Magnetism: no moments. No lower state with moments came from a search in r²SCAN, or from a start with high spins in PBE0.", "r²SCAN had relaxed the crystal to 16.02 Å³ per atom.", "Band gap (PBE0): none, so it is a metal."]}, "run_times": {"this_calculation": ["r²SCAN single point, 6 runs (4 atoms): from 3 s (500 k-points, spin-polarised, light settings) to 8 s (3,456 k-points) on 4 vCPUs, summing to 29 s.", "r²SCAN relaxation (4 atoms, 9×9×9 k-mesh, 4 steps): 4 s on 4 vCPUs (AMD EPYC 9R45).", "r²SCAN relaxation (4 atoms, 3,456 k-points, 4 steps): 7 s on 16 vCPUs (Intel Xeon).", "PBE0 single point, 3 runs (4 atoms, 500 k-points): from 33 s to 1.9 min (spin-polarised) on 16 vCPUs (Intel Xeon), summing to 3.7 min.", "PBE0 relaxation (4 atoms, 500 k-points, 4 steps): 90 s on 16 vCPUs (Intel Xeon).", "Together these used 87 vCPU-minutes."]}}